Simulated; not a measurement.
{"formula": "Tl3Sb2AsTe6", "space_group": "C2/m", "property": "relaxed structure and formation energy", "method": {"name": "r²SCAN+rVV10", "program": "our DFT code"}, "notes": ["A learned potential took the relaxation's first steps, and DFT finished it. No distortion of lower symmetry was looked for, except any that an order of spins or orbitals brings, so the crystal may be unstable against one.", "The values with spin–orbit coupling rest on a further run, with no atom moved. All the others leave it out. In our tests on six compounds, our DFT code and VASP differed by 0.01 eV per atom on average in the coupling's effect on the formation energy.", "The hull is built from a list of measured and predicted phases of these elements, in the same method. Most of those were relaxed by a learned potential and then loosely by DFT, which in a few left the potential's cell as it was.", "Without spin–orbit coupling, which lowers free atoms of Tl, Pb, Bi and Po, the cohesive energy is too high.", "A label such as Tl1 counts that element's sites, in the structure's order.", "Our list of phases has no other structure of this formula, so none was compared.", "Its two gaps alone don't show whether spin–orbit coupling has inverted the bands.", "Without spin–orbit coupling, a narrow gap in r²SCAN+rVV10 of a compound of Sb, Te, Hg or Tl can be too wide as well as too narrow.", "With spin–orbit coupling a gap in r²SCAN+rVV10 is usually too narrow, unless the bands are inverted, so it needn't be nearer the real one than the gap without."], "caution": "Some of these results are doubtful; see the notes after them.", "values": {"formation_energy_eV_per_atom": -0.2, "energy_above_hull_meV_per_atom": 9, "cohesive_energy_eV_per_atom": 2.76, "band_gap_eV": 0.28, "gap_is_direct": true, "least_direct_gap_eV": 0.28, "density_g_per_cm3": 7.28, "volume_Å3_per_atom": 32.24, "magnetic_order": "none", "formation_energy_with_spin_orbit_eV_per_atom": -0.17, "band_gap_with_spin_orbit_eV": 0.05, "least_direct_gap_with_spin_orbit_eV": 0.05, "dimensions_of_bonding": 3, "is_polar": false, "nearest_neighbours_Å": {"As–Te": 2.93, "Sb–Te": 3.07, "Tl–Te": 3.33}, "neighbours": {"Tl1": "6 Te (4 at 3.33 and 2 at 3.43 Å) [TlTe₆ octahedron, angles 78 to 102°]", "Tl2": "6 Te (2 at 3.34, 2 at 3.37 and 2 at 3.39 Å) [TlTe₆ octahedron, angles 77 to 101°]", "Sb": "6 Te (4 at 3.07 and 2 at 3.09 Å) [SbTe₆ octahedron, angles 84 to 93°]", "As": "6 Te (4 at 2.93 and 2 at 2.95 Å)", "Te1": "1 As at 2.95 Å, 2 Sb at 3.09 Å and 3 Tl (2 at 3.37 and 1 at 3.43 Å)", "Te2": "1 As at 2.93 Å, 2 Sb at 3.07 Å and 3 Tl (1 at 3.33, 1 at 3.34 and 1 at 3.39 Å)"}, "lowest_mixture_of_other_formulas": [{"formula": "TlSbTe2", "space_group": "R-3m", "share_of_atoms": 0.667, "formation_energy_eV_per_atom": -0.243, "structure_is_from": "the Materials Project"}, {"formula": "Tl2Te3", "space_group": "C2/c", "share_of_atoms": 0.208, "formation_energy_eV_per_atom": -0.224, "structure_is_from": "the Materials Project"}, {"formula": "As2Te3", "space_group": "C2/m", "share_of_atoms": 0.069, "formation_energy_eV_per_atom": -0.007, "structure_is_from": "the Materials Project"}, {"formula": "As", "share_of_atoms": 0.056}], "energy_above_that_mixture_meV_per_atom": 9}, "structure": {"cell": {"a": 7.578, "b": 13.108, "c": 8.186, "beta": 107.91}, "sites": [["Tl", "2a", 0, 0, 0], ["Tl", "4g", 0, 0.3256, 0], ["Sb", "4h", 0, 0.1661, 0.5], ["As", "2d", 0, 0.5, 0.5], ["Te", "4i", 0.2547, 0, 0.7189], ["Te", "8j", 0.2299, 0.3407, 0.7128]], "relaxed_in": "r²SCAN+rVV10", "before_relaxation": {"source": "a calculated one from the Alexandria database", "space_group": "C2/m", "cell": {"a": 7.676, "b": 13.281, "c": 8.312, "beta": 107.89}, "sites": [["Tl", "2a", 0, 0, 0], ["Tl", "4g", 0, 0.3269, 0], ["Sb", "4h", 0, 0.1662, 0.5], ["As", "2d", 0, 0.5, 0.5], ["Te", "4i", 0.2535, 0, 0.7141], ["Te", "8j", 0.2288, 0.3409, 0.7096]]}}, "notes_on_the_results": {"notes": ["With a gap as narrow as this crystal's, r²SCAN+rVV10 can put the wrong valley lowest, as it does in Ge.", "The formation energy is relative to hcp Tl, rhombohedral Sb, grey As and trigonal Te.", "No moments survive from a start with parallel spins.", "The band gap is direct, at Γ."], "on_the_method": {"known_error": "On compounds with a large volume per atom in our tests, it missed measured formation enthalpies by 0.06 eV per atom and volumes by 1.7% on average. Its competing phases and elements may have used any of our builds. Put on one zero, their energies agreed within 0.13 meV per atom in nine of ten, but about one magnetic run in fifty ended in another state."}}, "run_times": {"relaxation_and_ground_state": ["The learned potential PET-MAD, first guess at the structure, which DFT may not use (12 atoms): 15 s on 4 vCPUs (AMD EPYC).", "Our DFT code, r²SCAN+rVV10 single point, 4 runs (12 atoms): from 11 s (32 k-points) to 35 s (32 k-points, spin-polarised, light settings) on 4 vCPUs (Intel Xeon), summing to 77 s.", "Our DFT code, r²SCAN+rVV10 relaxation, 2 runs (12 atoms): 17 s (48 k-points, 7 steps) and 17 s (96 k-points, 5 steps) on 16 vCPUs (Intel Xeon).", "Our DFT code, r²SCAN+rVV10 single point with band energies, 2 runs (12 atoms, 63 k-points): 9 s (bands at 45 k-points) and 46 s (bands at 94 k-points) on 16 vCPUs (Intel Xeon).", "Our DFT code, r²SCAN+rVV10 single point with band energies (12 atoms, 63 k-points, bands at 5 k-points): 17 s on 4 vCPUs (Intel Xeon).", "Our DFT code, r²SCAN+rVV10+SOC single point with band energies, 2 runs (12 atoms, 32 k-points): 16 s (with a search for the band edges over many further k-points) and 30 s (bands at 10 k-points) on 16 vCPUs (Intel Xeon).", "Together these used 43 vCPU-minutes."]}}